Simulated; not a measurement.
{"material": "amorphous Zn₅₅Sn₂₇In₁₂Ga₆ oxide", "family": "amorphous oxide semiconductors", "design": {"base": "Zn", "second": "In", "second_percent": 12, "third": "Sn", "third_percent": 27, "fourth": "Ga", "fourth_percent": 6}, "nominal_atomic_percent": {"Ga": 2.54, "In": 5.08, "O": 57.63, "Sn": 11.44, "Zn": 23.31}, "method": "One cell of this glass, which learned potentials quenched from the melt and DFT then relaxed. One cell's values scatter about the glass's. Springs kept the hot anions from pairing. So fast a quench leaves more disorder than a real glass has, and the composition may really crystallise or unmix. VASP then calculated the cells in r²SCAN+rVV10 at one k-point, without spin. A cell counts as relaxed if no force is over 0.15 eV/Å. A learned potential proposes how the ions follow a strain or a field, and directions in which it slides are pinned. That can leave one cell's modulus a fifth too high. The moduli are Voigt's averages, an upper bound. Neighbours are counted within 1.32 times the cation's usual distance to its three nearest anions, and their means are over the cations. The mean bond length averages each kind of bond's median. The formation energy is from the elements' crystals and molecules, whose runs had their own cutoff and k-meshes, with no correction. The electrons' responses are plain r²SCAN's. The spectrum is of independent electrons on a finer mesh, with the empty bands raised by HSE06's shift. Tauc's line is fitted where α is 30,000 to 200,000 per cm, and no gap is given where it ends well below the cells' lowest transitions. The index is at 633 nm, from ε∞ in a finite field, with that spectrum's dispersion.", "check_against_measurements": {"summary": "Against measurements on dense films and bulk glasses of oxides and oxynitrides, this method's mean error, and its root-mean-square error in a change, were: density 1% low and 5% (45 cases); Young's modulus 18% low and 21% (29 cases); index 1% high and 3% (34 cases); dielectric constant κ 3% low and 37% (76 cases); Tauc gap 13% low and 23% (31 cases, and 1 with no value). Over amorphous materials of all sorts, they were 1% high and 2% for 50 bond lengths, and 1% high and 13% for 53 coordination numbers. No formation energy or thermal conductivity was compared.", "properties": {"density": {"bar": "met", "least_change_taken_as_resolved": "12%"}, "Young's modulus": {"bar": "missed, with an error in a change of 21% (23% among films), against a bar of 11% and 64% for predicting no change", "least_change_taken_as_resolved": "26%"}, "refractive index": {"bar": "missed, with an error in a change of 4.1% among films, against a bar of 3.5% and 19% for predicting no change", "least_change_taken_as_resolved": "7%"}, "dielectric constant κ": {"bar": "missed, with an error in a change of 37% (45% among films), against a bar of 15% and 90% for predicting no change", "least_change_taken_as_resolved": "57%"}, "mean bond length": {"bar": "missed, with an error in a change of 2.7% among films, against a bar of 2% and 22% for predicting no change", "least_change_taken_as_resolved": "4%"}, "mean coordination number": {"bar": "missed, with an error in a change of 13% (15% among films), against a bar of 10% and 69% for predicting no change", "least_change_taken_as_resolved": "17%"}}}, "atoms_in_the_cell": {"Ga": 3, "In": 5, "O": 57, "Sn": 11, "Zn": 23}, "density_g_per_cm3": 6.005, "youngs_modulus_gpa": 100.989, "mean_coordination": 4.714, "mean_bond_length_angstrom": 2.023, "formation_energy_ev_per_atom": -1.7, "bulk_modulus_gpa": 109.105, "shear_modulus_gpa": 37.522, "failures": [], "structure_from_the_learned_potential": {"cubic_cell_side_angstrom": 10.775, "positions_angstrom": {"Ga": [[3.221, 0.94, 9.198], [1.848, 4.972, 2.08], [9.341, 9.629, 3.26]], "In": [[8.796, 7.495, 10.563], [5.428, 9.264, 10.699], [10.03, 1.704, 8.784], [9.174, 7.525, 5.716], [3.697, 6.145, 7.782]], "O": [[10.605, 4.97, 1.62], [2.814, 8.568, 3.223], [3.059, 1.599, 7.409], [8.702, 8.892, 1.537], [0.226, 8.064, 6.446], [4.984, 7.975, 7.453], [4.11, 7.741, 0.501], [2.436, 7.488, 8.779], [8.98, 7.106, 3.661], [10.265, 8.514, 9.541], [7.764, 4.287, 3.43], [1.027, 8.069, 0.877], [1.313, 0.207, 1.32], [8.206, 5.648, 0.568], [0.895, 5.971, 3.545], [8.024, 1.482, 8.053], [8.333, 2.728, 1.135], [8.776, 3.708, 9.224], [3.852, 0.856, 2.734], [7.058, 9.513, 4.058], [2.085, 3.122, 2.333], [5.029, 3.802, 5.537], [2.368, 5.22, 0.306], [7.825, 1.891, 5.087], [10.659, 3.051, 7.323], [2.045, 3.781, 5.272], [9.934, 0.367, 10.328], [1.59, 0.707, 4.694], [7.233, 7.37, 6.264], [7.676, 4.413, 6.866], [8.676, 6.49, 8.424], [6.168, 6.6, 2.266], [10.328, 0.327, 7.056], [6.518, 1.626, 2.655], [9.983, 5.488, 5.65], [5.508, 9.283, 2.008], [1.868, 10.423, 9.203], [5.457, 2.424, 8.744], [2.876, 6.301, 5.894], [5.36, 3.599, 0.875], [3.178, 2.17, 10.538], [6.734, 0.288, 10.662], [3.482, 5.636, 2.89], [0.347, 9.294, 3.694], [4.547, 10.378, 9.086], [10.154, 3.184, 3.71], [2.494, 9.505, 6.325], [9.165, 0.517, 2.548], [4.903, 10.595, 5.193], [0.439, 5.534, 8.341], [3.066, 4.176, 8.327], [6.925, 10.11, 7.071], [4.919, 7.702, 4.536], [9.239, 9.753, 5.199], [5.474, 5.432, 8.685], [0.312, 3.029, 10.315], [6.934, 8.139, 9.773]], "Sn": [[4.402, 7.463, 2.503], [9.706, 5.197, 3.496], [9.457, 4.096, 0.267], [0.555, 9.946, 5.711], [9.532, 4.751, 7.568], [8.419, 2.252, 3.169], [8.406, 0.479, 6.349], [0.623, 9.783, 10.651], [5.953, 8.883, 5.775], [6.716, 6.902, 8.189], [5.576, 0.023, 3.304]], "Zn": [[3.921, 2.516, 1.771], [2.223, 10.485, 2.93], [4.49, 3.021, 7.149], [2.42, 7.108, 10.701], [3.085, 8.063, 5.133], [6.634, 4.897, 1.666], [7.357, 7.945, 2.762], [8.472, 10.773, 0.73], [6.904, 3.863, 5.215], [4.381, 3.787, 9.913], [7.069, 3.312, 8.31], [3.242, 0.527, 5.785], [1.491, 4.451, 9.557], [3.214, 9.152, 8.164], [6.354, 0.502, 8.666], [1.047, 7.761, 2.759], [1.188, 2.536, 4.045], [1.761, 3.086, 7.043], [6.48, 2.027, 0.665], [0.502, 7.47, 8.286], [3.703, 4.833, 4.648], [1.159, 5.566, 5.526], [1.399, 2.022, 0.791]]}}, "structure_relaxed_by_dft": {"cubic_cell_side_angstrom": 10.76, "positions_angstrom": {"Ga": [[3.225, 0.953, 9.186], [1.852, 4.956, 2.073], [9.323, 9.609, 3.259]], "In": [[8.792, 7.496, 10.54], [5.418, 9.247, 10.684], [10.02, 1.691, 8.773], [9.16, 7.513, 5.721], [3.688, 6.135, 7.771]], "O": [[10.596, 4.964, 1.61], [2.805, 8.55, 3.208], [3.057, 1.598, 7.39], [8.695, 8.877, 1.532], [0.244, 8.038, 6.425], [4.974, 7.954, 7.443], [4.094, 7.729, 0.494], [2.433, 7.48, 8.764], [8.98, 7.106, 3.654], [10.236, 8.524, 9.496], [7.759, 4.291, 3.428], [0.986, 8.04, 0.862], [1.322, 0.19, 1.312], [8.199, 5.653, 0.559], [0.899, 5.954, 3.546], [8.013, 1.484, 8.044], [8.318, 2.74, 1.133], [8.752, 3.71, 9.205], [3.842, 0.864, 2.764], [7.064, 9.494, 4.044], [2.082, 3.107, 2.328], [5.027, 3.797, 5.53], [2.394, 5.192, 0.292], [7.822, 1.882, 5.081], [10.639, 3.045, 7.311], [2.047, 3.772, 5.255], [9.911, 0.373, 10.328], [1.58, 0.707, 4.696], [7.215, 7.345, 6.245], [7.653, 4.415, 6.862], [8.669, 6.499, 8.397], [6.157, 6.59, 2.258], [10.324, 0.326, 7.057], [6.508, 1.636, 2.649], [9.966, 5.474, 5.645], [5.482, 9.283, 2.005], [1.856, 10.421, 9.186], [5.44, 2.413, 8.749], [2.873, 6.284, 5.887], [5.351, 3.601, 0.88], [3.17, 2.181, 10.536], [6.715, 0.288, 10.654], [3.481, 5.63, 2.877], [0.355, 9.283, 3.69], [4.543, 10.36, 9.074], [10.146, 3.18, 3.694], [2.499, 9.495, 6.313], [9.156, 0.524, 2.554], [4.921, 10.595, 5.2], [0.417, 5.525, 8.373], [3.058, 4.172, 8.303], [6.929, 10.073, 7.07], [4.905, 7.696, 4.528], [9.229, 9.736, 5.206], [5.466, 5.418, 8.687], [0.305, 3.005, 10.298], [6.921, 8.125, 9.758]], "Sn": [[4.395, 7.455, 2.496], [9.697, 5.192, 3.493], [9.446, 4.1, 0.255], [0.562, 9.931, 5.708], [9.513, 4.744, 7.557], [8.407, 2.257, 3.163], [8.396, 0.473, 6.349], [0.611, 9.771, 10.626], [5.946, 8.866, 5.762], [6.706, 6.89, 8.174], [5.577, 0.031, 3.303]], "Zn": [[3.916, 2.508, 1.767], [2.221, 10.46, 2.925], [4.484, 3.018, 7.143], [2.402, 7.091, 10.681], [3.065, 8.045, 5.123], [6.628, 4.892, 1.655], [7.354, 7.921, 2.752], [8.447, 0.005, 0.74], [6.9, 3.858, 5.207], [4.368, 3.821, 9.914], [7.042, 3.312, 8.31], [3.246, 0.534, 5.758], [1.489, 4.416, 9.546], [3.211, 9.147, 8.15], [6.349, 0.493, 8.654], [1.032, 7.741, 2.75], [1.191, 2.519, 4.036], [1.755, 3.072, 7.022], [6.468, 2.034, 0.648], [0.506, 7.458, 8.27], [3.698, 4.824, 4.632], [1.158, 5.552, 5.525], [1.389, 2.011, 0.802]]}}, "run_times": ["melt and quench on the learned potential PET-MAD-S 1.6 (with VASP's single points, to correct its pressure), 6 runs (97 to 104 atoms): 2,223 to 4,270 s each on 16 vCPUs (AMD EPYC, Intel Xeon).", "r²SCAN+rVV10 relaxation in VASP, 6 runs (97 to 104 atoms): 746 to 13,442 s each on 16 vCPUs (AMD EPYC, Intel Xeon).", "r²SCAN response to a field in VASP, 4 runs (97 to 104 atoms): 1,714 to 4,083 s each on 16 vCPUs (AMD EPYC, Intel Xeon).", "r²SCAN+rVV10 force constants in VASP, 4 runs (97 to 104 atoms): 1,830 to 4,741 s each on 16 vCPUs (AMD EPYC, Intel Xeon).", "r²SCAN+rVV10 elastic constants in VASP, 6 runs (97 to 104 atoms): 2,884 to 8,347 s each on 16 vCPUs (AMD EPYC, Intel Xeon).", "HSE06 levels in VASP, 4 runs (97 to 104 atoms): 285 to 450 s each on 16 vCPUs (AMD EPYC, Intel Xeon).", "r²SCAN optical spectrum in VASP, 4 runs (97 to 104 atoms): 1,395 to 3,348 s each on 16 vCPUs (AMD EPYC, Intel Xeon)."]}